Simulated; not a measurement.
{"formula": "Be3N2", "space_group": "Ia-3", "property": "lattice thermal conductivity", "of": {"temperature_K": 300}, "method": {"name": "the phonons' Boltzmann equation with three-phonon, four-phonon and isotope scattering, and wave-like tunnelling between branches, on forces from r²SCAN", "program": "The DFT code, phono3py 4.13 and FourPhonon 1.3, with our own scripts for the force constants", "known_error": "Our test against measurement left out runs that failed such a check."}, "notes": ["An element's sites are numbered in the order in which the structure lists them.", "Wavevectors q are in the reciprocal axes of the conventional cell.", "The remaining notes are on the crystal's structure and ground state.", "The gap in r²SCAN is typically 20 to 30% too narrow, by our tests."], "caution": "Some of these results are doubtful; see the notes after them.", "values": {"conductivity_W_per_m_K": null}, "structure": {"cell": {"a": 8.114}, "sites": [["Be", "48e", 0.1043, 0.1361, 0.6302], ["N", "8a", 0, 0, 0], ["N", "24d", 0.271, 0, 0.25]], "relaxed_in": "r²SCAN", "starting_structure": "a measured one from the Crystallography Open Database"}, "ground_state": {"method": "r²SCAN", "program": "dft", "energy_above_hull_meV_per_atom": 0, "magnetic_order": "none"}, "notes_on_the_results": {"notes": ["The conductivity isn't settled, since the mesh of phonons is too coarse for it.", "The solution itself came to 48.3 W/(m K), as a mean over directions. That and the figures below may be far off, and count as no values. The force constants were fitted to the forces in 36 randomly displaced supercells, with Born charges found by perturbation theory with r²SCAN.", "The heat capacity is 3.11 MJ/(m³ K). In displacements as large as classical thermal motion's, the cubic forces are 12% of the harmonic ones. The strongest bonds set that figure, which says little of a loosely held atom. Over all the modes, most of which carry little heat, the phonons' widths are on average 0.5% of their frequencies. Four-phonon collisions make 2% of the scattering of those that carry the heat.", "Half of the heat is carried by phonons below 180 cm⁻¹, and nine tenths below 366, in a spectrum that reaches 1064. Half is carried by free paths of over 79 nm, in modes that hold 1.1% of the heat capacity. Half is carried by phonons that are faster than 8.1 km/s, and half by those that live longer than 9.5 ps. These medians follow whichever modes still carry the heat, so more scattering can raise them.", "By frequency, 22% of the heat is carried below 100 cm⁻¹, and from there, in steps of 50 cm⁻¹, the shares are 7, 23, 11, 14, 10, 6 and 2%, with 4% above 450. By branch, counted from the lowest at each wavevector, the first 6 carry 34, 16, 23, 4, 4 and 2%, and the other 114 together 18%.", "These are the 8 modes with the largest shares of the heat on this mesh of 125 wavevectors, each with its number of equivalent wavevectors, its frequency, speed and lifetime, and their joint share: branch 1 at q = (1/5, 1/5, 0), ×12, 95 cm⁻¹, 8.1 km/s, 57 ps, 22.0%; branch 3 at q = (1/5, 1/5, 0), ×12, 155 cm⁻¹, 13 km/s, 9.5 ps, 9.2%; branch 2 at q = (2/5, 1/5, 1/5), ×24, 166 cm⁻¹, 8.1 km/s, 11 ps, 5.9%; branch 3 at q = (2/5, 1/5, 1/5), ×24, 264 cm⁻¹, 12 km/s, 4.5 ps, 5.3%; branch 2 at q = (1/5, 1/5, 0), ×12, 102 cm⁻¹, 8.6 km/s, 11 ps, 4.9%; branch 3 at q = (2/5, 0, 0), ×6, 212 cm⁻¹, 12 km/s, 13 ps, 4.7%; branch 1 at q = (2/5, 2/5, 0), ×12, 187 cm⁻¹, 7.7 km/s, 19 ps, 4.4%; branch 1 at q = (2/5, 1/5, 1/5), ×24, 165 cm⁻¹, 7.5 km/s, 6.3 ps, 3.0%. The modes nearest Γ also stand for the longer waves that the mesh misses, so their shares, and those of the lowest frequencies, depend on the mesh.", "It would be 2% higher without four-phonon scattering, 1% higher with one isotope of each element, and the same by relaxation times. Tunnelling between modes gives 8% of it, or 4.0 W/(m K), which is left out of the shares of the heat above. Our own correction for the longest sound waves, which phono3py's mesh samples poorly, gives 18% of the conductivity. In grains of 100 nm, whose walls scatter every phonon, it is 26.4 W/(m K), or 55% as much. That includes 4.0 W/(m K) of tunnelling, which was calculated again with the walls' scattering added to the modes' widths. Of the heat in those grains, tunnelling aside, half is carried below 261 cm⁻¹ and nine tenths below 429, and the lowest three branches carry 57%. Tunnelling isn't calculated again for the mean values without four-phonon scattering and with one isotope of each element, but is held at 4.0 W/(m K).", "By the fitted force constants, the lowest optical mode at Γ is 399 cm⁻¹, with 54% of its kinetic energy on N (30% on N2 and 24% on N1) and 46% on Be; and the lowest mode of the waves that double the cell, at N, is 230 cm⁻¹, moving the atoms mostly across the wavevector, with 53% of its kinetic energy on N (39% on N2 and 13% on N1) and 47% on Be. A mode can be low because its atoms are heavy, so these shares needn't show which atom is held most loosely.", "A separate calculation of its harmonic spectrum, by frozen waves, found no imaginary mode at its own wavevectors."]}, "run_times": {"this_property": ["Drawing of randomly displaced supercells: 5 s on 4 vCPUs (AMD EPYC).", "r²SCAN single point, 40 runs: from 7 s (120 atoms, 4 k-points) to 25 s (200 atoms, 9 k-points) on 16 vCPUs (AMD EPYC), summing to 9.2 min.", "r²SCAN DFPT permittivity and Born charges with their ground state (40 atoms, 32 k-points, further k-points of its own for the field's response): 10 s on 16 vCPUs (AMD EPYC).", "phono3py and FourPhonon, phonon Boltzmann transport with three-phonon scattering and randomly sampled four-phonon processes, after a fit of force constants to given forces (40 atoms, 125 three-phonon q-points): 2.9 min on 16 vCPUs (Intel Xeon).", "Together these used 3.3 vCPU-hours."]}}